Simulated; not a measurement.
{"formula": "LaNiRh4Sn2", "space_group": "R-3m", "property": "Mössbauer parameters", "of": {"nucleus": "119Sn"}, "method": {"name": "r²SCAN", "program": "dft", "known_error": "In our tests its isomer shifts missed 27 measured ones by 0.12 mm/s on average, and its splittings were typically a quarter off, and too large for tin(II)."}, "notes": ["The parameters are for atoms at rest. Velocities are for the γ ray of 23.87 keV. The splitting has the sign of eQVzz, for the excited level's tabulated quadrupole moment Q of −132 mb (Stone, IAEA, INDC(NDS)-0833, 2021).", "The hyperfine field rests on the calculated magnetic order, leaves out its orbital and dipolar parts, and isn't given as a value. At Sb in Pd₂MnSb it was 15% too large (Phys. Rev. C 13, OSTI 7362589).", "The isomer shift is against CaSnO₃ or SnO₂, from the density at the nucleus by a straight line that is fitted to the measured shifts of 27 sites. How well it ranks similar crystals hasn't been tested.", "Spin–orbit coupling is left out, which can move the gradients at and beside Sn. In our tests it moved some heavy elements' by next to nothing, and Bi's in Bi₂Se₃ by over half.", "The gradients are those of the magnetic state, whose order, uneven filling of the orbitals or slight distortion can give a site a gradient or an asymmetry that the structure's symmetry forbids.", "The remaining notes are on the crystal's structure and ground state.", "r²SCAN can give a metal moments that are too large, or that the real one lacks, and can choose the wrong order."], "structure": {"cell": {"a": 4.396, "c": 25.546}, "sites": [["La", "3a", 0, 0, 0], ["Ni", "3b", 0, 0, 0.5], ["Rh", "6c", 0, 0, 0.1321], ["Rh", "6c", 0, 0, 0.4026], ["Sn", "6c", 0, 0, 0.2366]], "relaxed_in": "r²SCAN", "starting_structure": "a calculated one from the Alexandria database"}, "values": {"sites": {"Sn": {"isomer_shift_mm_per_s": 1.48, "quadrupole_splitting_mm_per_s": -0.78, "Vzz_1e21_V_per_m2": 9.45, "asymmetry": 0, "Vzz_axis": "along c (towards a neighbouring Rh)", "contact_hyperfine_field_T": null}}}, "ground_state": {"method": "r²SCAN", "program": "dft", "energy_above_hull_meV_per_atom": 64, "magnetic_order": "antiferromagnetic"}, "notes_on_the_results": {"notes": ["At Sn the calculation gives a contact hyperfine field of size 2.8 T.", "By Löwdin's projections, Sn's valence shell holds 1.31 s and 2.78 p electrons, of which the p orbital along the axis of Vzz holds 0.88 electrons, and the two across it 0.95 each on average. These counts move charge from anions to cations, so they compare only between sites with like neighbours, and to about 0.03 electron. In our tests an imbalance of under 0.2 electron followed the gradient poorly. In a few test crystals an s electron was worth about +3.6 mm/s of shift, and a p electron −0.4."]}, "run_times": {"this_property": ["r²SCAN single point with electric field gradients, 2 runs (16 atoms, spin-polarised): 38 s (361 k-points) and 43 s (675 k-points) on 16 vCPUs (AMD EPYC).", "r²SCAN single point (16 atoms, 361 k-points, spin-polarised): 56 s on 16 vCPUs (AMD EPYC).", "Together these used 37 vCPU-minutes."]}}